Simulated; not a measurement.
{"formula": "HoNi10Si2", "space_group": "P4/nmm", "property": "Bader charges", "method": {"name": "r²SCAN, with Bader's analysis of the density", "program": "our DFT code", "known_error": "In our tests on ten compounds of lanthanides with 4f in the core, our DFT code's charge on the lanthanide was 0.03 to 0.08 e higher than VASP's, and no other element's differed by more."}, "notes": ["Sites are numbered by element in the order of the structure's list, and are given only where an element's atoms differ by 0.05 e or more.", "A Bader charge is not an oxidation state: in a salt it's usually smaller, and in an alloy it also counts how the atoms share the space.", "Our own script averages the atoms' charges, and gives any maximum of the density on a bond between two like atoms of a non-metal or metalloid to those atoms.", "Electrons between the atoms, as in an electride, count as an atom's unless the density has a maximum there.", "The remaining notes are on the crystal's structure and ground state.", "Ho is calculated as trivalent, with its 4f electrons held in the core, so their moment and levels are left out. Its PAW file is pslibrary's, regenerated with an added f projector that was set by agreement with VASP."], "caution": "The crystal's structure or ground state is in some doubt; see the notes after the results.", "structure": {"origin_choice": 2, "cell": {"a": 8.085, "c": 4.625}, "sites": [["Ho", "2c", 0.25, 0.25, 0.2197], ["Ni", "4d", 0, 0, 0], ["Ni", "8i", 0.25, 0.0256, 0.7285], ["Ni", "8i", 0.25, 0.6034, 0.2381], ["Si", "4e", 0, 0, 0.5]], "relaxed_in": "r²SCAN", "starting_structure": "a measured one from the Crystallography Open Database"}, "values": {"mean_charges_e": {"Ho": 1.66, "Ni": -0.24, "Si": 0.38}, "charges_of_unlike_sites_e": {"Ni1": -0.33, "Ni2": -0.35, "Ni3": -0.09}, "mean_basin_volumes_Å3": {"Ho": 13.9, "Ni": 11.6, "Si": 10.9}}, "ground_state": {"method": "r²SCAN", "program": "our DFT code", "energy_above_hull_meV_per_atom": 11, "magnetic_order_without_4f_moments": "antiferromagnetic", "kind_of_order_is_decided_in_this_method": false}, "notes_on_the_results": {"notes": ["The remaining notes are on the crystal's structure and ground state.", "The magnetic order is undecided, since the lowest states are too close to rank with confidence. Only some starts reach its moments, and DFT often gives such a metal moments that the real one lacks, so this one's may not be real. In the real crystal, ordered 4f spins can induce such weak moments, and set their order."]}, "run_times": {"this_property": ["Our DFT code, r²SCAN single point with Bader charges (26 atoms, 300 k-points, spin-polarised): 4.8 min on 16 vCPUs (Intel Xeon)."]}}